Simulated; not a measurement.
{"formula": "PbNiUO6", "space_group": "P312", "property": "magnetic ground state among collinear orders", "method": {"name": "r²SCAN+U (U = 2.4 eV on Ni and 1 eV on uranium)", "program": "dft", "known_error": "On oxides and halides with a U in our tests, it told rightly whether a magnet has a net moment or is an antiferromagnet in 158 of 184, missed measured ordered moments by 0.3 μB on average, and gave an order to 10 of 11 that really have none."}, "notes": ["The moments are spins alone, and a site's is that within a sphere whose radius is about 0.4 of its atom's shortest bond.", "The values with spin–orbit coupling rest on a further run, with no atom moved and the spins started along c. All the others leave it out.", "In our tests on oxides of divalent Mn or Ni, the gap in r²SCAN with a U was mostly too narrow, by up to 1.8 eV.", "With spin–orbit coupling a gap in r²SCAN+U is usually too narrow, so it needn't be nearer the real one than the gap without."], "caution": "Some of these results are doubtful; see the notes after them.", "values": {"magnetic_order": "antiferromagnetic", "kind_of_order_is_decided_in_this_method": true, "net_moment_μB_per_formula_unit": 0.0, "site_moments_μB": {"Ni": [1.67, -1.67], "O": [0.04, -0.04]}, "with_spin_orbit": {"sizes_of_spin_moments_μB": {"Ni": 1.67}}, "without_it_on_the_same_k_points": {"sizes_of_spin_moments_μB": {"Ni": 1.67}}, "list_of_orders": [{"order": "the ground state's order (spins opposed in all of the Ni–Ni pairs at 4.78 Å and none at 5.28 Å)", "energy_meV_per_magnetic_atom": -4.4}, {"order": "spins opposed in none of the Ni–Ni pairs at 4.78 Å and 2/3 at 5.28 Å", "energy_meV_per_magnetic_atom": -2.3}, {"order": "spins opposed in all of the Ni–Ni pairs at 4.78 Å and 2/3 at 5.28 Å", "energy_meV_per_magnetic_atom": -1.5}, {"order": "spins opposed in half of the Ni–Ni pairs at 4.78 Å and 2/3 at 5.28 Å", "energy_meV_per_magnetic_atom": -0.9}, {"order": "parallel spins", "energy_meV_per_magnetic_atom": 0}]}, "structure": {"cell": {"a": 5.28, "c": 4.776}, "sites": [["Pb", "1a", 0, 0, 0], ["Ni", "1d", "1/3", "2/3", 0.5], ["U", "1f", "2/3", "1/3", 0.5], ["O", "6l", 0.3397, -0.001, 0.7361]], "relaxed_in": "r²SCAN+U (U = 2.4 eV on Ni and 1 eV on uranium)", "starting_structure": "a calculated one from the Alexandria database"}, "ground_state": {"method": "r²SCAN+U", "program": "dft", "energy_above_hull_meV_per_atom": 57}, "notes_on_the_results": {"notes": ["By their coarse meshes of k-points, the list's energies can be several meV off.", "Spins are opposed in all of the Ni–Ni pairs at 4.78 Å and in none at 5.28 Å. The spins form alternating (001) layers, 4.8 Å apart.", "This is the lowest state found from six collinear starts. The list's distances and energies, per Ni, are from rougher runs with fewer k-points, on the structure relaxed from parallel spins. With the full k-points, and relaxed only where that promised a gain, this state lies 4.3 meV per Ni below parallel spins. Relaxing this order promised next to no gain, so its structure is the one to which the parallel start relaxed. The list leaves out the state without moments, which lies at +2106."]}}